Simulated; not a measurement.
{"formula": "CsRb2Cu2Cl6", "space_group": "C2/m", "property": "relaxed structure and formation energy", "method": {"name": "r²SCAN+U+rVV10 (U = 3 eV on Cu)", "program": "dft", "known_error": "On oxides, oxysalts and halides of mono- and divalent Cu in our tests, each left out of the fit of its elements' energies, it missed measured formation enthalpies by 0.02 eV per atom on average. Its competing phases and elements may have used any of our builds. Put on one zero, their energies agreed within 0.13 meV per atom in nine of ten, but about one magnetic run in fifty ended in another state."}, "notes": ["The hull is built from a list of measured and predicted phases of these elements, in the same method. Most of those were relaxed by a learned potential and then loosely by DFT, which in a few left the potential's cell as it was.", "The energies of the metals with a U, and of O₂, F₂ and Cl₂, each have a shift that is fitted to measured formation enthalpies.", "The states at the Fermi level are averaged over about 0.1 eV.", "A label such as Cl1 counts that element's sites, in the structure's order.", "The formation energy is relative to bcc Cs, bcc Rb, Cu's fitted energy and Cl₂'s fitted energy.", "Our list of phases has no other structure of this formula, so none was compared.", "r²SCAN+U+rVV10 can choose the wrong magnetic order, or give one to a crystal that really has none."], "caution": "Some of these results are doubtful; see the notes after them.", "structure": {"cell": {"a": 10.543, "b": 7.156, "c": 9.689, "beta": 106.77}, "sites": [["Cs", "2a", 0, 0, 0], ["Rb", "4i", 0.1863, 0, 0.6088], ["Cu", "4i", 0.4853, 0, 0.1721], ["Cl", "4i", 0.3274, 0, 0.9611], ["Cl", "8j", 0.0442, 0.2512, 0.3153]], "relaxed_in": "r²SCAN+U+rVV10 (U = 3 eV on Cu)", "before_relaxation": {"source": "a calculated one from the Alexandria database", "space_group": "C2/m", "cell": {"a": 11.397, "b": 7.284, "c": 9.919, "beta": 110.39}, "sites": [["Cs", "2a", 0, 0, 0], ["Rb", "4i", 0.1843, 0, 0.637], ["Cu", "4i", 0.4661, 0, 0.2036], ["Cl", "4i", 0.3156, 0, 0.9957], ["Cl", "8j", 0.0587, 0.2521, 0.3262]]}}, "values": {"formation_energy_eV_per_atom": -1.528, "energy_above_hull_meV_per_atom": 72, "band_gap_eV": 0.0, "states_at_fermi_level_per_eV_per_atom": 0.51, "unenhanced_sommerfeld_coefficient_mJ_per_K2_per_mol_of_atoms": 1.2, "density_g_per_cm3": 3.05, "volume_Å3_per_atom": 31.81, "magnetic_order": "ferromagnetic", "kind_of_order_is_decided_in_this_method": false, "net_moment_μB_per_formula_unit": 1.0, "dimensions_of_bonding": 3, "is_polar": false, "nearest_neighbours_Å": {"Cu–Cl": 2.23, "Rb–Cl": 3.25, "Cs–Cl": 3.46}, "neighbours": {"Cs": "10 Cl (4 at 3.46, 2 at 3.58 and 4 at 3.98 Å) and 4 Cu at 3.97 Å", "Rb": "7 Cl at 3.25 to 3.33 Å", "Cu": "4 Cl (3 at 2.23 and 1 at 2.65 Å) [CuCl₄, with angles of 91, 101, 106 and 125°]", "Cl1": "2 Cu at 2.23 and 2.65 Å (89° apart), 1 Rb at 3.31 Å and 3 Cs (1 at 3.58 and 2 at 3.98 Å)", "Cl2": "1 Cu at 2.23 Å, 3 Rb (1 at 3.25, 1 at 3.27 and 1 at 3.33 Å) and 1 Cs at 3.46 Å"}, "shortest_distances_of_other_pairs_Å": {"Cu–Cu": 3.44, "Rb–Cu": 3.5, "Rb–Rb": 3.89}, "lowest_mixture_of_other_formulas": [{"formula": "Rb2CuCl3", "space_group": "Pnma", "share_of_atoms": 0.364, "formation_energy_eV_per_atom": -1.752, "structure_is_from": "the Materials Project"}, {"formula": "Cs3Cu2Cl7", "space_group": "Ccce", "share_of_atoms": 0.303, "formation_energy_eV_per_atom": -1.569, "structure_is_by_analogy": true}, {"formula": "Rb3Cu2Cl7", "space_group": "Ccce", "share_of_atoms": 0.242, "formation_energy_eV_per_atom": -1.533, "structure_is_from": "the Materials Project"}, {"formula": "CsCu2Cl3", "space_group": "Cmcm", "share_of_atoms": 0.091, "formation_energy_eV_per_atom": -1.278, "structure_is_from": "the Materials Project"}], "energy_above_that_mixture_meV_per_atom": 72}, "notes_on_the_results": {"notes": ["DFT reaches this structure both by itself and after a learned potential has taken the relaxation's first steps. No distortion of lower symmetry was looked for, except any that an order of spins or orbitals brings, so the crystal may be unstable against one.", "The crystal's relaxation moved far from the starting structure.", "Through its 4 Cl, Cu shares an edge with 1 Cu. That count leaves out Cs and Rb.", "The magnetic order is undecided, since the lowest states are too close to rank with confidence.", "Occupations of the d shells' natural orbitals, out of 1 for each spin, with U = 3 eV on Cu: Cu, majority 1.00 × 2, 0.99 × 3 and minority 1.00 × 2, 0.99 × 2, 0.69.", "The electrons with a U may settle in several states, and this is the lowest that a search found in this cell.", "Its Fermi level lies about 0.2 eV above a gap of about 0.6 eV, with 1 electron between them for every 11 atoms, and about 0.2 eV below a gap of about 3.5 eV, with 1 hole between them for every 11 atoms.", "The crystal comes out as a metal with its U, which suits insulators: a U favours moments, and an order of charges or orbitals that would open a gap can be missed."]}, "run_times": {"relaxation_and_ground_state": ["The learned potential PET-MAD, first guess at the structure, which DFT may not use (11 atoms): 12 s on 4 vCPUs (Intel Xeon).", "r²SCAN+U+rVV10 single point, 7 runs (11 atoms): from 11 s (18 k-points, spin-polarised, light settings) to 22 s (30 k-points, spin-polarised) on 4 vCPUs (Intel Xeon), summing to 1.9 min.", "r²SCAN+U+rVV10 single point, 24 runs (spin-polarised): from 8 s (11 atoms, 72 k-points, light settings) to 61 s (22 atoms, 128 k-points) on 16 vCPUs, summing to 7.9 min.", "r²SCAN+U+rVV10 search for the lowest filling of the orbitals, 3 runs (11 atoms, 9 k-points, spin-polarised, light settings): 25 to 33 s each on 4 vCPUs (Intel Xeon), summing to 85 s.", "r²SCAN+U+rVV10 relaxation, 3 runs (11 atoms, spin-polarised): from 24 s (48 k-points, 8 steps) to 53 s (120 k-points, 9 steps) on 16 vCPUs (Intel Xeon), summing to 1.7 min.", "r²SCAN+U+rVV10 single point with band energies, 2 runs (11 atoms, 256 k-points, spin-polarised): 27 s (bands at 20 k-points) and 41 s (bands at 180 k-points) on 16 vCPUs (Intel Xeon).", "Together these used 3.1 vCPU-hours."]}}